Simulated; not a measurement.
{"formula": "CsBe2PH2", "space_group": "Cmcm", "property": "spin–orbit splittings at the band edges", "method": {"name": "r²SCAN with spin–orbit coupling", "program": "dft", "known_error": "In our tests on 11 semiconductors with no atom heavier than tellurium, r²SCAN's split-off energies were typically 5% under the measured ones (in Carrier and Wei, arXiv:cond-mat/0403409), while its gaps are usually too narrow, and its spin splittings have had only one test against measurement (Sakano et al., arXiv:1205.3005)."}, "notes": ["The bands, and so the gap, were made self-consistent with spin–orbit coupling, with no atom moved.", "The crystal has an inversion, which with time reversal keeps every level twofold, so no band's spins are split.", "Coordinates of k are in the reciprocal axes of the conventional cell.", "The remaining notes are on the crystal's structure and ground state.", "The gap in r²SCAN is typically 20 to 30% too narrow, by our tests."], "values": {"r²SCAN_gap_without_the_coupling_eV": 2.84, "r²SCAN_gap_with_the_coupling_eV": 2.84, "valence_top_at": "Γ", "conduction_bottom_at": "zone-boundary point k = (0, 1, 0)", "valence_spin_splitting_meV": 0, "valence_spin_splitting_coefficient_α_eV_Å": 0, "conduction_spin_splitting_meV": 0, "conduction_spin_splitting_coefficient_α_eV_Å": 0}, "structure": {"cell": {"a": 7.384, "b": 13.196, "c": 4.383}, "sites": [["Cs", "4c", 0, 0.1755, 0.25], ["Be", "8e", 0.345, 0, 0], ["P", "4c", 0, 0.612, 0.25], ["H", "8g", 0.2241, 0.9573, 0.25]], "relaxed_in": "r²SCAN", "starting_structure": "a calculated one from the Alexandria database"}, "ground_state": {"method": "r²SCAN", "program": "dft", "energy_above_hull_meV_per_atom": 0, "magnetic_order": "none"}, "notes_on_the_results": {"notes": ["Without the coupling, neither edge is a threefold level that lies clear of the other bands, so no split-off energy is given."]}, "run_times": {"this_property": ["r²SCAN+SOC single point with band energies (12 atoms, 54 k-points, with a search for the band edges over many further k-points): 5 s on 16 vCPUs (AMD EPYC)."]}}